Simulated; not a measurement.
{"formula": "Hf3Ru4P4", "space_group": "Immm", "property": "optical response and colour of a metal", "method": {"name": "r²SCAN", "program": "dft", "known_error": "In our tests on 21 metals, its reflectance near 633 nm missed the measured one by 4 percentage points in the median, but by 19 to 28 in copper, TiN and AuAl₂, and in an earlier test by 38 in VN."}, "notes": ["The spectrum is that of independent particles, without local fields or spin–orbit coupling. The free electrons' damping isn't calculated, but taken as 0.1 eV. The transitions between bands are smeared by 0.1 eV, and their lifetimes, which would smooth peaks and dips, are left out.", "A reflectance is a flat surface's at normal incidence, and the colour is that of its mirror reflection in daylight. They and ε are means over polarisations. The film is free-standing and has that mean ε, and the sunlight is AM1.5G. The sphere is far smaller than the wavelength, and a value for a range is a mean over photon energy.", "The lowest plasmon is taken as the first energy at which ε₁ rises through zero with an ε₂ under 2, or under 5 if that zero is sharp. The strongest peak of energy loss can lie far higher. Over 8 eV ε₁ often grazes zero, so the plasmon can be many eV wide, and another zero could have counted. Its energy hasn't been tested against measurement."], "values": {"unscreened_plasma_energy_of_free_electrons_eV": 3.38, "least_unscreened_plasma_energy_over_polarisations_eV": 2.29, "polarisation_of_plasmon_and_onset": "along a", "lowest_plasmon_eV": 21.92, "interband_onset_eV": null, "reflectance_percent": {"450 nm": 46, "550 nm": 48, "633 nm": 50, "650 nm": 50}, "permittivity_at_633_nm": {"ε1": 6.4, "ε2": 21}, "interband_ε2": {"0.5 eV": 50, "0.75 eV": 27, "1 eV": 23, "1.25 eV": 24, "1.5 eV": 24, "2 eV": 20, "3 eV": 18, "5 eV": 12}, "colour_CIELAB": {"L*": 75, "a*": 1, "b*": 2, "C*": 3}, "sunlight_absorbed_by_an_opaque_piece_percent": 48, "daylight_through_a_10_nm_film_percent": 24, "width_of_hyperbolic_range_eV": 0.0, "absorption_of_a_small_sphere_in_water_um2_per_um3": {"400 to 700 nm": 11, "700 to 1350 nm": 5.3}, "mean_interband_ε2_from_800_to_2500_nm": 27}, "structure": {"cell": {"a": 3.785, "b": 6.847, "c": 12.557}, "sites": [["Hf", "2a", 0, 0, 0], ["Hf", "4j", 0.5, 0, 0.3814], ["Ru", "8l", 0, 0.2982, 0.3268], ["P", "4h", 0, 0.2042, 0.5], ["P", "4i", 0, 0, 0.2206]], "relaxed_in": "r²SCAN", "starting_structure": "a calculated one from the Alexandria database"}, "ground_state": {"method": "r²SCAN", "program": "dft", "energy_above_hull_meV_per_atom": 66, "magnetic_order": "none"}, "notes_on_the_results": {"notes": ["The free electrons' plasma energy is 3.38 eV (3.9 along a, 2.3 along b and 3.7 along c). The plasmon is given for light polarised along a, where the crystal conducts best. That polarisation's ε₁ first rises through zero at 1.17 eV, but with an ε₂ of 17 that is too damped to count as a plasmon. The lowest zero that is sharp, or has little loss, is the plasmon at 21.92 eV.", "For light polarised along a, the ε₂ of the transitions between bands is already over 1 at 0.3 eV, the lowest energy that is looked at, so no onset is given. A clear window, in which it stays under 1 just above the plasmon, is looked for only where the plasmon lies under 5 eV.", "At 633 nm, by axis, ε is 6.1 + 17i along a, 5.5 + 29i along b and 7.5 + 17i along c. Depending on the polarisation, it reflects 46% along a, 57% along b and 46% along c, a contrast of 11 points.", "The absorption of a small sphere of it in water has no strong, clear peak between 0.5 and 5 eV, but rises to 39 μm² per μm³ by 5 eV. The sphere's plasmon needs ε₁ near −3.5 and a small ε₂.", "From 4.51 eV to 5.71 eV, ε₁ is negative for one polarisation and positive for another, and that is the widest of several such stretches. But to count as hyperbolic it has to be larger in size than ε₂ in both, and no such range is 0.05 eV wide. Within that stretch it comes nearest at 5.13 eV, where ε is 1.7 + 13i along a, 0.88 + 11i along b and −1.5 + 11i along c."]}, "run_times": {"this_property": ["r²SCAN single point with independent-particle optics (11 atoms, 432 k-points, 167 bands, k·p interpolation between the k-points): 3.9 min on 4 vCPUs (Intel Xeon)."]}}